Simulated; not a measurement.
{"formula": "HfNiAl", "space_group": "P-62m", "property": "pair of antisites", "of": {"defect": "Al and Ni on each other's sites", "charge": 0}, "method": {"name": "r²SCAN supercell, relaxed in a fixed cell", "program": "dft", "known_error": "It wasn't checked against measurement; in our tests larger cells changed it by up to 0.52 eV, and may change it by more where the two atoms aren't neighbours or leave their sites."}, "notes": ["Two nearby atoms of unlike elements, from among Al, Hf and Ni, were exchanged in a supercell of 54 atoms that repeats every 9.7 Å, and all atoms were relaxed in the fixed cell.", "An element's sites are numbered in the order in which the structure lists them.", "The values leave out spin–orbit coupling."], "values": {"energy_to_exchange_two_nearby_atoms_eV": 1.5}, "structure": {"cell": {"a": 6.837, "c": 3.43}, "sites": [["Hf", "3f", 0.4084, 0, 0], ["Ni", "1a", 0, 0, 0], ["Ni", "2d", "1/3", "2/3", 0.5], ["Al", "3g", 0.7504, 0, 0.5]], "relaxed_in": "r²SCAN", "starting_structure": "a calculated one from the Materials Project"}, "ground_state": {"method": "r²SCAN", "program": "dft", "energy_above_hull_meV_per_atom": 0, "magnetic_order": "none"}, "notes_on_the_results": {"notes": ["The cheapest pair that stays exchanged is Al–Ni2 (2.61 Å), whose exchange takes 1.50 eV.", "The mean distance to the atoms that were nearest to each site goes from 2.52 to 2.56 Å with Ni on Al's site (3 Ni and 1 Al) and from 2.66 to 2.72 Å with Al on Ni2's site (6 Hf, 1 Ni and 2 Al, which end at 2.48 to 2.84 Å).", "A learned potential (PET-OMat) gave DFT its first guesses, and found no other low minimum by pushing the atoms around this pair, leaving aside any in which it goes back. Also relaxed: Al–Ni1 (2.42 Å), 0.61 eV higher; Al–Hf (2.90 Å), 0.87 eV higher; Al–Hf (2.98 Å), 1.07 eV higher; Hf–Ni1 (4.42 Å) from a pushed guess, 3.19 eV higher; Hf–Ni1 (4.42 Å) from its first guess, 3.29 eV higher. Part of that comparison is only on the relaxation's coarser k-points. Hf–Ni1 (2.79 Å) doesn't count, since on relaxing one of the two atoms goes back to its own site. Further pairs were relaxed only with that potential, which puts Hf–Ni2 (2.69 Å) and Hf–Ni1 (4.04 Å) higher, though it can misrank them."]}, "run_times": {"this_property": ["The learned potential PET-OMat, relaxations of a supercell with an antisite pair, 2 runs (54 atoms): 31 s (6 defect positions) and 50 s (2 defect positions) on 16 vCPUs.", "r²SCAN relaxation in a fixed cell, 9 runs (54 atoms, 3×3×3 k-mesh): from 72 s (4 steps) to 3.9 min (5 steps) on 16 vCPUs (Intel Xeon), summing to 21 min.", "r²SCAN single point, 20 runs: from 50 s (9 atoms, 1,050 k-points) to 6.3 min (54 atoms, 175 k-points) on 16 vCPUs (Intel Xeon), summing to 76 min.", "r²SCAN single point (9 atoms, 162 k-points): 19 s on 4 vCPUs (Intel Xeon).", "Together these used 26 vCPU-hours.", "Its runs, timed or not, include those on the perfect crystal."]}}